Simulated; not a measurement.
{"formula": "Y3AsS2", "space_group": "P-3m1", "property": "band gap", "method": {"name": "HSE06, without phonons or spin–orbit coupling", "program": "dft", "known_error": "In our tests HSE06 closed several narrow gaps, of up to 0.3 eV, and an optical one of 0.75 eV. A zero can also be false where the real crystal has a lower symmetry."}, "notes": ["The calculation keeps the crystal's symmetry, so it could miss a gap that needs orbitals or charges to order, or atoms to pair."], "caution": "The crystal's structure or ground state is in some doubt; see the notes after the results.", "structure": {"cell": {"a": 3.989, "c": 9.707}, "sites": [["Y", "1a", 0, 0, 0], ["Y", "2d", "1/3", "2/3", 0.3294], ["As", "1b", 0, 0, 0.5], ["S", "2d", "1/3", "2/3", 0.8384]], "relaxed_in": "r²SCAN", "starting_structure": "a calculated one from the Open Quantum Materials Database"}, "values": {"band_gap_eV": 0.0}, "ground_state": {"method": "r²SCAN", "program": "dft", "energy_above_hull_meV_per_atom": 9, "band_gap_eV": 0.0, "magnetic_order": "none"}, "notes_on_the_results": {"notes": ["The remaining notes are on the crystal's structure and ground state.", "The crystal lies 9 meV per atom above another structure of this formula, one from Alexandria in space group Immm."]}, "run_times": {"this_property": ["HSE06 single point with band energies (6 atoms, 144 k-points, bands at 7 k-points): 16 s on 16 vCPUs (AMD EPYC)."]}}